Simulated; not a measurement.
{"material": "monolayer BiOCl on Ru(0001)", "family": "contacts to monolayer semiconductors", "design": {"channel": "BiOCl", "contact": "Ru", "face": null}, "system": "monolayer BiOCl on Ru(0001)", "channel": "BiOCl", "contact": "Ru", "contact_structure": "hcp", "contact_face": "(0001)", "method": "One unstrained sheet on a slab of the contact, relaxed in r²SCAN+rVV10 by our DFT code, with 0.1 eV of Gaussian smearing, from a structure that the learned potential PET-MAD had chosen and relaxed. The Fermi level and the electrostatic potential are from r²SCAN+rVV10 single points in our DFT code. The work of separation is from r²SCAN+rVV10 single points on the whole and its two parts, in our DFT code. The free sheet's HSE06 band edges, from our DFT code, with spin–orbit shifts from HSE06 runs with and without the coupling in our DFT code, are placed by the electrostatic potential at the sheet's innermost atoms. The values are the cells' weighted mean. The check against measurements used spin–orbit shifts from r²SCAN+rVV10 in VASP, and wasn't repeated with the shifts that are used here.", "check_against_measurements": {"summary": "Against published spectra of 18 monolayers on clean conductors (such as those of Bruix et al.), hole barriers were 0.20 eV off (root mean square, and 0.64 at worst), and the change from one channel to another 0.13 eV off, while three monolayer transistors' electron barriers (Xing et al. and Liu et al.) were 0.16 to 0.63 eV under the calculated ones. The change from one contact to another is much less sure: in those spectra it was 0.23 eV off, no better than predicting no change (0.20), and in devices, mostly of thicker flakes that were calculated as one sheet, it was 0.34 eV off against 0.42, a gain that rests on one laboratory's series, with only 5 of 14 large calculated changes measured at half their size or more. One more measured contact gave no result, as its relaxation didn't settle. A later comparison, with one spectrum each of MoSSe, WSSe, PtTe₂, phosphorene, arsenene and PbI₂ (such as that of Sakano et al.), was worse: their hole barriers were 0.38 eV off (0.73 for phosphorene), and a change of channel 0.41 eV, against 0.73 for predicting none. Beyond those, only the dichalcogenides of Mo and W, PtSe₂, InSe and GaSe were compared. The other properties, the metallic compounds and most of the other contacts weren't.", "properties": {"electron barrier": {"bar": "missed, with an error of 0.23 eV in a change of contact in spectra, against 0.20 for predicting no change, though it met the bar in devices and, over all the spectra, for a change of channel", "least_change_taken_as_resolved": "0.45 eV"}, "hole barrier": {"bar": "missed, with an error of 0.23 eV in a change of contact in spectra, against 0.20 for predicting no change, though it met the bar in devices and, over all the spectra, for a change of channel", "least_change_taken_as_resolved": "0.45 eV"}}, "failed": {"a barrier's change between two contacts, against spectra": "an error in a change of 0.23 eV, against a bar of 0.40 and 0.20 for predicting no change, though it beat that against devices"}}, "limits": "This is an ideal, clean and static contact to an undoped sheet, unlike a metal that is evaporated straight onto one. The free sheet's edges are moved rigidly, which leaves out the contact's screening of the gap and the mixing of their states. Barriers read from transistors can be far lower. Only pure Fe, Co and Ni have spin, and no charge density wave is looked for, though a contact's free top layer can relax into one. The sheet can shift one thin slab's work function by up to about 0.3 eV.", "caution": "Some of these results are doubtful; see the notes after them.", "definitions": "The electron barrier is the sheet's conduction edge less the Fermi level, and the hole barrier the Fermi level less its valence edge. The spacing is between the two facing planes of atoms. The work of separation parts the two without letting either relax.", "free_sheet": {"structure": "matlockite type", "lattice_A": [3.851, 3.851], "ionisation_energy_eV": 8.152, "electron_affinity_eV": 4.731}, "values": {"electron_barrier_eV": -0.347, "hole_barrier_eV": 3.768, "work_function_of_slab_underside_eV": 5.161, "vacuum_level_change_on_adding_sheet_eV": -0.755, "rigid_work_of_separation_J_per_m2": 0.58, "spacing_between_outer_planes_A": 2.508}, "cells": [{"contact_thickness": "5 planes", "contact_strains": [0.01, -0.0281], "area_A2": 74.17, "weight": 0.5, "values": {"electron_barrier_eV": -0.344, "hole_barrier_eV": 3.766, "work_function_of_slab_underside_eV": 5.161, "vacuum_level_change_on_adding_sheet_eV": -0.753, "rigid_work_of_separation_J_per_m2": 0.594, "spacing_between_outer_planes_A": 2.506}, "largest_force_eV_per_A": 0.011, "structure_from_learned_potential": {"cell_A": [[3.851, 3.851, 0.0], [-11.554, 7.703, 0.0], [0.0, 0.0, 30.348]], "symbols": ["Bi", "Cl", "Bi", "O", "O", "Cl", "Bi", "Cl", "Bi", "O", "O", "Cl", "Bi", "Cl", "Bi", "O", "O", "Cl", "Bi", "Cl", "Bi", "O", "O", "Cl", "Bi", "Cl", "Bi", "O", "O", "Cl", "Ru", "Ru", "Ru", "Ru", "Ru", "Ru", "Ru", "Ru", "Ru", "Ru", "Ru", "Ru", "Ru", "Ru", "Ru", "Ru", "Ru", "Ru", "Ru", "Ru", "Ru", "Ru", "Ru", "Ru", "Ru", "Ru", "Ru", "Ru", "Ru", "Ru", "Ru", "Ru", "Ru", "Ru", "Ru", "Ru", "Ru", "Ru", "Ru", "Ru", "Ru", "Ru", "Ru", "Ru", "Ru", "Ru", "Ru", "Ru", "Ru", "Ru", "Ru", "Ru", "Ru", "Ru", "Ru", "Ru", "Ru", "Ru", "Ru", "Ru"], "positions_A": [[-10.037, 13.094, 21.944], [-8.133, 15.037, 23.316], [-8.076, 14.985, 19.415], [-10.029, 15.0, 20.626], [-8.099, 13.077, 20.69], [-10.028, 12.933, 17.984], [-6.164, 9.218, 21.949], [-4.215, 11.121, 23.316], [-4.27, 11.178, 19.421], [-6.176, 11.154, 20.694], [-4.256, 9.222, 20.629], [-6.303, 9.23, 17.976], [-6.182, 13.075, 21.983], [-4.253, 15.0, 23.348], [-4.254, 14.998, 19.448], [-6.178, 14.996, 20.691], [-4.258, 13.076, 20.692], [-6.115, 13.14, 18.006], [-2.325, 5.392, 21.879], [-0.407, 7.329, 23.274], [-0.372, 7.295, 19.352], [-2.303, 7.317, 20.57], [-0.384, 5.382, 20.616], [-2.182, 5.36, 17.954], [-2.308, 9.225, 21.881], [-0.366, 11.14, 23.276], [-0.408, 11.179, 19.355], [-2.319, 11.166, 20.622], [-0.382, 9.246, 20.571], [-2.369, 9.35, 17.952], [-7.045, 9.019, 15.502], [-4.503, 8.335, 15.448], [-8.99, 7.08, 15.447], [-6.439, 6.415, 15.492], [-3.872, 5.791, 15.448], [-1.324, 5.136, 15.495], [1.29, 4.543, 15.504], [-5.766, 3.877, 15.452], [-3.233, 3.239, 15.444], [-0.662, 2.59, 15.446], [1.894, 1.926, 15.509], [-0.013, 0.017, 15.444], [-5.991, 7.917, 13.399], [-3.424, 7.275, 13.399], [-7.917, 5.991, 13.399], [-5.349, 5.349, 13.399], [-2.782, 4.707, 13.399], [-0.214, 4.065, 13.399], [2.354, 3.424, 13.399], [-0.856, 6.633, 13.399], [-2.14, 2.14, 13.399], [0.428, 1.498, 13.399], [-8.559, 8.559, 13.399], [-6.633, 10.485, 13.399], [-7.061, 8.987, 11.235], [-4.493, 8.345, 11.235], [-8.987, 7.061, 11.235], [-6.419, 6.419, 11.235], [-3.852, 5.777, 11.235], [-1.284, 5.135, 11.235], [1.284, 4.493, 11.235], [-5.777, 3.852, 11.235], [-3.21, 3.21, 11.235], [-0.642, 2.568, 11.235], [1.926, 1.926, 11.235], [0.0, 0.0, 11.235], [-5.991, 7.917, 9.072], [-3.424, 7.275, 9.072], [-7.917, 5.991, 9.072], [-5.349, 5.349, 9.072], [-2.782, 4.707, 9.072], [-0.214, 4.065, 9.072], [2.354, 3.424, 9.072], [-0.856, 6.633, 9.072], [-2.14, 2.14, 9.072], [0.428, 1.498, 9.072], [-8.559, 8.559, 9.072], [-6.633, 10.485, 9.072], [-7.061, 8.987, 7.0], [-4.493, 8.345, 7.0], [-8.987, 7.061, 7.0], [-6.419, 6.419, 7.0], [-3.852, 5.777, 7.0], [-1.284, 5.135, 7.0], [1.284, 4.493, 7.0], [-5.777, 3.852, 7.0], [-3.21, 3.21, 7.0], [-0.642, 2.568, 7.0], [1.926, 1.926, 7.0], [0.0, 0.0, 7.0]]}, "structure_after_dft": {"cell_A": [[3.851, 3.851, 0.0], [-11.554, 7.703, 0.0], [0.0, 0.0, 30.348]], "symbols": ["Bi", "Cl", "Bi", "O", "O", "Cl", "Bi", "Cl", "Bi", "O", "O", "Cl", "Bi", "Cl", "Bi", "O", "O", "Cl", "Bi", "Cl", "Bi", "O", "O", "Cl", "Bi", "Cl", "Bi", "O", "O", "Cl", "Ru", "Ru", "Ru", "Ru", "Ru", "Ru", "Ru", "Ru", "Ru", "Ru", "Ru", "Ru", "Ru", "Ru", "Ru", "Ru", "Ru", "Ru", "Ru", "Ru", "Ru", "Ru", "Ru", "Ru", "Ru", "Ru", "Ru", "Ru", "Ru", "Ru", "Ru", "Ru", "Ru", "Ru", "Ru", "Ru", "Ru", "Ru", "Ru", "Ru", "Ru", "Ru", "Ru", "Ru", "Ru", "Ru", "Ru", "Ru", "Ru", "Ru", "Ru", "Ru", "Ru", "Ru", "Ru", "Ru", "Ru", "Ru", "Ru", "Ru"], "positions_A": [[-10.028, 13.087, 21.884], [-8.12, 15.021, 23.265], [-8.084, 14.997, 19.352], [-10.033, 14.998, 20.594], [-8.1, 13.078, 20.629], [-10.068, 12.958, 17.981], [-6.167, 9.23, 21.885], [-4.233, 11.137, 23.264], [-4.256, 11.173, 19.353], [-6.172, 11.157, 20.628], [-4.258, 9.223, 20.592], [-6.27, 9.2, 17.964], [-6.179, 13.077, 21.902], [-4.25, 15.004, 23.284], [-4.254, 15.001, 19.366], [-6.176, 15.001, 20.628], [-4.251, 13.083, 20.628], [-6.112, 13.147, 18.01], [-2.324, 5.384, 21.845], [-0.404, 7.321, 23.238], [-0.383, 7.295, 19.316], [-2.306, 7.316, 20.559], [-0.391, 5.374, 20.589], [-2.219, 5.375, 17.953], [-2.316, 9.227, 21.846], [-0.38, 11.15, 23.238], [-0.408, 11.169, 19.318], [-2.327, 11.162, 20.588], [-0.386, 9.247, 20.559], [-2.355, 9.324, 17.947], [-7.062, 9.01, 15.494], [-4.5, 8.327, 15.442], [-8.991, 7.08, 15.439], [-6.437, 6.421, 15.496], [-3.883, 5.787, 15.449], [-1.324, 5.124, 15.489], [1.29, 4.538, 15.497], [-5.755, 3.872, 15.448], [-3.231, 3.244, 15.443], [-0.666, 2.586, 15.44], [1.895, 1.925, 15.505], [-0.014, 0.014, 15.44], [-5.991, 7.917, 13.402], [-3.424, 7.275, 13.402], [-7.917, 5.991, 13.402], [-5.349, 5.349, 13.402], [-2.782, 4.707, 13.402], [-0.214, 4.065, 13.402], [2.354, 3.424, 13.402], [-0.856, 6.633, 13.402], [-2.14, 2.14, 13.402], [0.428, 1.498, 13.402], [-8.559, 8.559, 13.402], [-6.633, 10.485, 13.402], [-7.061, 8.987, 11.248], [-4.493, 8.345, 11.248], [-8.987, 7.061, 11.248], [-6.419, 6.419, 11.248], [-3.852, 5.777, 11.248], [-1.284, 5.135, 11.248], [1.284, 4.493, 11.248], [-5.777, 3.852, 11.248], [-3.21, 3.21, 11.248], [-0.642, 2.568, 11.248], [1.926, 1.926, 11.248], [0.0, 0.0, 11.248], [-5.991, 7.917, 9.104], [-3.424, 7.275, 9.104], [-7.917, 5.991, 9.104], [-5.349, 5.349, 9.104], [-2.782, 4.707, 9.104], [-0.214, 4.065, 9.104], [2.354, 3.424, 9.104], [-0.856, 6.633, 9.104], [-2.14, 2.14, 9.104], [0.428, 1.498, 9.104], [-8.559, 8.559, 9.104], [-6.633, 10.485, 9.104], [-7.061, 8.987, 7.04], [-4.493, 8.345, 7.04], [-8.987, 7.061, 7.04], [-6.419, 6.419, 7.04], [-3.852, 5.777, 7.04], [-1.284, 5.135, 7.04], [1.284, 4.493, 7.04], [-5.777, 3.852, 7.04], [-3.21, 3.21, 7.04], [-0.642, 2.568, 7.04], [1.926, 1.926, 7.04], [0.0, 0.0, 7.04]]}}, {"contact_thickness": "6 planes", "contact_strains": [0.01, -0.0281], "area_A2": 74.17, "weight": 0.5, "values": {"electron_barrier_eV": -0.349, "hole_barrier_eV": 3.771, "work_function_of_slab_underside_eV": 5.161, "vacuum_level_change_on_adding_sheet_eV": -0.757, "rigid_work_of_separation_J_per_m2": 0.567, "spacing_between_outer_planes_A": 2.51}, "largest_force_eV_per_A": 0.015, "structure_from_learned_potential": {"cell_A": [[3.851, 3.851, 0.0], [-11.554, 7.703, 0.0], [0.0, 0.0, 32.496]], "symbols": ["Bi", "Cl", "Bi", "O", "O", "Cl", "Bi", "Cl", "Bi", "O", "O", "Cl", "Bi", "Cl", "Bi", "O", "O", "Cl", "Bi", "Cl", "Bi", "O", "O", "Cl", "Bi", "Cl", "Bi", "O", "O", "Cl", "Ru", "Ru", "Ru", "Ru", "Ru", "Ru", "Ru", "Ru", "Ru", "Ru", "Ru", "Ru", "Ru", "Ru", "Ru", "Ru", "Ru", "Ru", "Ru", "Ru", "Ru", "Ru", "Ru", "Ru", "Ru", "Ru", "Ru", "Ru", "Ru", "Ru", "Ru", "Ru", "Ru", "Ru", "Ru", "Ru", "Ru", "Ru", "Ru", "Ru", "Ru", "Ru", "Ru", "Ru", "Ru", "Ru", "Ru", "Ru", "Ru", "Ru", "Ru", "Ru", "Ru", "Ru", "Ru", "Ru", "Ru", "Ru", "Ru", "Ru", "Ru", "Ru", "Ru", "Ru", "Ru", "Ru", "Ru", "Ru", "Ru", "Ru", "Ru", "Ru"], "positions_A": [[-10.035, 13.094, 24.093], [-8.13, 15.037, 25.465], [-8.076, 14.987, 21.563], [-10.028, 15.001, 22.776], [-8.098, 13.077, 22.838], [-10.027, 12.932, 20.131], [-6.163, 9.219, 24.098], [-4.216, 11.122, 25.467], [-4.268, 11.177, 21.569], [-6.175, 11.154, 22.842], [-4.255, 9.222, 22.778], [-6.302, 9.23, 20.121], [-6.181, 13.076, 24.129], [-4.252, 15.001, 25.496], [-4.253, 14.998, 21.596], [-6.177, 14.997, 22.839], [-4.256, 13.077, 22.84], [-6.115, 13.139, 20.152], [-2.323, 5.393, 24.029], [-0.406, 7.33, 25.423], [-0.372, 7.297, 21.502], [-2.303, 7.317, 22.721], [-0.382, 5.383, 22.765], [-2.182, 5.361, 20.102], [-2.307, 9.227, 24.031], [-0.366, 11.141, 25.425], [-0.406, 11.179, 21.505], [-2.318, 11.167, 22.77], [-0.382, 9.247, 22.722], [-2.369, 9.349, 20.101], [-7.045, 9.019, 17.648], [-4.503, 8.335, 17.595], [-8.99, 7.079, 17.593], [-6.439, 6.415, 17.638], [-3.872, 5.791, 17.594], [-1.324, 5.136, 17.641], [1.29, 4.544, 17.65], [-5.765, 3.878, 17.599], [-3.232, 3.239, 17.59], [-0.662, 2.591, 17.592], [1.895, 1.925, 17.656], [-0.013, 0.017, 17.59], [-5.991, 7.917, 15.546], [-3.424, 7.275, 15.546], [-7.917, 5.991, 15.546], [-5.349, 5.349, 15.546], [-2.782, 4.707, 15.546], [-0.214, 4.065, 15.546], [2.354, 3.424, 15.546], [-0.856, 6.633, 15.546], [-2.14, 2.14, 15.546], [0.428, 1.498, 15.546], [-8.559, 8.559, 15.546], [-6.633, 10.485, 15.546], [-7.061, 8.987, 13.376], [-4.493, 8.345, 13.376], [-8.987, 7.061, 13.376], [-6.419, 6.419, 13.376], [-3.852, 5.777, 13.376], [-1.284, 5.135, 13.376], [1.284, 4.493, 13.376], [-5.777, 3.852, 13.376], [-3.21, 3.21, 13.376], [-0.642, 2.568, 13.376], [1.926, 1.926, 13.376], [0.0, 0.0, 13.376], [-5.991, 7.917, 11.24], [-3.424, 7.275, 11.24], [-7.917, 5.991, 11.24], [-5.349, 5.349, 11.24], [-2.782, 4.707, 11.24], [-0.214, 4.065, 11.24], [2.354, 3.424, 11.24], [-0.856, 6.633, 11.24], [-2.14, 2.14, 11.24], [0.428, 1.498, 11.24], [-8.559, 8.559, 11.24], [-6.633, 10.485, 11.24], [-7.061, 8.987, 9.071], [-4.493, 8.345, 9.071], [-8.987, 7.061, 9.071], [-6.419, 6.419, 9.071], [-3.852, 5.777, 9.071], [-1.284, 5.135, 9.071], [1.284, 4.493, 9.071], [-5.777, 3.852, 9.071], [-3.21, 3.21, 9.071], [-0.642, 2.568, 9.071], [1.926, 1.926, 9.071], [0.0, 0.0, 9.071], [-5.991, 7.917, 7.0], [-3.424, 7.275, 7.0], [-7.917, 5.991, 7.0], [-5.349, 5.349, 7.0], [-2.782, 4.707, 7.0], [-0.214, 4.065, 7.0], [2.354, 3.424, 7.0], [-0.856, 6.633, 7.0], [-2.14, 2.14, 7.0], [0.428, 1.498, 7.0], [-8.559, 8.559, 7.0], [-6.633, 10.485, 7.0]]}, "structure_after_dft": {"cell_A": [[3.851, 3.851, 0.0], [-11.554, 7.703, 0.0], [0.0, 0.0, 32.496]], "symbols": ["Bi", "Cl", "Bi", "O", "O", "Cl", "Bi", "Cl", "Bi", "O", "O", "Cl", "Bi", "Cl", "Bi", "O", "O", "Cl", "Bi", "Cl", "Bi", "O", "O", "Cl", "Bi", "Cl", "Bi", "O", "O", "Cl", "Ru", "Ru", "Ru", "Ru", "Ru", "Ru", "Ru", "Ru", "Ru", "Ru", "Ru", "Ru", "Ru", "Ru", "Ru", "Ru", "Ru", "Ru", "Ru", "Ru", "Ru", "Ru", "Ru", "Ru", "Ru", "Ru", "Ru", "Ru", "Ru", "Ru", "Ru", "Ru", "Ru", "Ru", "Ru", "Ru", "Ru", "Ru", "Ru", "Ru", "Ru", "Ru", "Ru", "Ru", "Ru", "Ru", "Ru", "Ru", "Ru", "Ru", "Ru", "Ru", "Ru", "Ru", "Ru", "Ru", "Ru", "Ru", "Ru", "Ru", "Ru", "Ru", "Ru", "Ru", "Ru", "Ru", "Ru", "Ru", "Ru", "Ru", "Ru", "Ru"], "positions_A": [[-10.028, 13.089, 24.02], [-8.118, 15.023, 25.401], [-8.084, 14.998, 21.488], [-10.031, 15.0, 22.731], [-8.1, 13.079, 22.766], [-10.073, 12.953, 20.112], [-6.167, 9.231, 24.021], [-4.232, 11.138, 25.4], [-4.257, 11.174, 21.491], [-6.172, 11.158, 22.765], [-4.257, 9.224, 22.729], [-6.27, 9.202, 20.097], [-6.179, 13.079, 24.039], [-4.249, 15.006, 25.42], [-4.253, 15.003, 21.506], [-6.176, 15.002, 22.764], [-4.25, 13.084, 22.764], [-6.111, 13.15, 20.143], [-2.322, 5.386, 23.98], [-0.402, 7.324, 25.374], [-0.381, 7.298, 21.452], [-2.304, 7.319, 22.694], [-0.389, 5.377, 22.723], [-2.206, 5.386, 20.088], [-2.314, 9.229, 23.981], [-0.379, 11.153, 25.374], [-0.406, 11.171, 21.456], [-2.327, 11.164, 22.723], [-0.384, 9.25, 22.695], [-2.36, 9.322, 20.084], [-7.06, 9.01, 17.623], [-4.503, 8.33, 17.572], [-8.992, 7.083, 17.569], [-6.433, 6.422, 17.627], [-3.884, 5.784, 17.58], [-1.325, 5.127, 17.617], [1.29, 4.539, 17.625], [-5.755, 3.878, 17.58], [-3.23, 3.246, 17.574], [-0.666, 2.589, 17.571], [1.896, 1.926, 17.632], [-0.016, 0.016, 17.57], [-5.991, 7.917, 15.546], [-3.424, 7.275, 15.546], [-7.917, 5.991, 15.546], [-5.349, 5.349, 15.546], [-2.782, 4.707, 15.546], [-0.214, 4.065, 15.546], [2.354, 3.424, 15.546], [-0.856, 6.633, 15.546], [-2.14, 2.14, 15.546], [0.428, 1.498, 15.546], [-8.559, 8.559, 15.546], [-6.633, 10.485, 15.546], [-7.061, 8.987, 13.399], [-4.493, 8.345, 13.399], [-8.987, 7.061, 13.399], [-6.419, 6.419, 13.399], [-3.852, 5.777, 13.399], [-1.284, 5.135, 13.399], [1.284, 4.493, 13.399], [-5.777, 3.852, 13.399], [-3.21, 3.21, 13.399], [-0.642, 2.568, 13.399], [1.926, 1.926, 13.399], [0.0, 0.0, 13.399], [-5.991, 7.917, 11.245], [-3.424, 7.275, 11.245], [-7.917, 5.991, 11.245], [-5.349, 5.349, 11.245], [-2.782, 4.707, 11.245], [-0.214, 4.065, 11.245], [2.354, 3.424, 11.245], [-0.856, 6.633, 11.245], [-2.14, 2.14, 11.245], [0.428, 1.498, 11.245], [-8.559, 8.559, 11.245], [-6.633, 10.485, 11.245], [-7.061, 8.987, 9.106], [-4.493, 8.345, 9.106], [-8.987, 7.061, 9.106], [-6.419, 6.419, 9.106], [-3.852, 5.777, 9.106], [-1.284, 5.135, 9.106], [1.284, 4.493, 9.106], [-5.777, 3.852, 9.106], [-3.21, 3.21, 9.106], [-0.642, 2.568, 9.106], [1.926, 1.926, 9.106], [0.0, 0.0, 9.106], [-5.991, 7.917, 7.054], [-3.424, 7.275, 7.054], [-7.917, 5.991, 7.054], [-5.349, 5.349, 7.054], [-2.782, 4.707, 7.054], [-0.214, 4.065, 7.054], [2.354, 3.424, 7.054], [-0.856, 6.633, 7.054], [-2.14, 2.14, 7.054], [0.428, 1.498, 7.054], [-8.559, 8.559, 7.054], [-6.633, 10.485, 7.054]]}}], "notes_on_the_results": {"notes": ["in the slab's own method the sheet's conduction edge lies at −0.13 eV from the Fermi level, so with 0.1 eV of smearing electrons enter that band and hold the Fermi level there; the electron barrier uses HSE06's edge with its spin–orbit shift, which lies at −0.21 eV from that one", "a negative electron barrier means that there is none, and its size is overstated, by up to 0.21 eV, since in the slab's own method, which has no spin–orbit coupling, that band begins to fill so much later", "some of the sheet's atoms lie about a bond's length from the contact's, so mixed states may lie in its gap"]}, "run_times": ["starting structure from the learned potential PET-MAD, 2 runs (90 to 102 atoms): 69 to 71 s each on 16 vCPUs (AMD EPYC).", "r²SCAN+rVV10 relaxation in our DFT code (90 atoms): 434 s on 16 vCPUs (AMD EPYC).", "r²SCAN+rVV10 single point in our DFT code, 2 runs (90 to 102 atoms): 196 to 305 s each on 60 vCPUs (Intel Xeon).", "r²SCAN+rVV10 single points on the whole and its two parts in our DFT code (90 atoms): 189 s on 16 vCPUs (AMD EPYC).", "r²SCAN+rVV10 relaxation in our DFT code (102 atoms): 523 s on 60 vCPUs (Intel Xeon).", "r²SCAN+rVV10 single points on the whole and its two parts in our DFT code (102 atoms): 253 s on 60 vCPUs (Intel Xeon).", "HSE06 run on the free sheet of BiOCl for its spin–orbit shifts, without the coupling, started from r²SCAN, in our DFT code (6 atoms): 737 s on 16 vCPUs (Intel Xeon).", "HSE06 run on the free sheet of BiOCl for its spin–orbit shifts, with the coupling, started from r²SCAN, in our DFT code (6 atoms): 1,462 s on 16 vCPUs (Intel Xeon)."]}